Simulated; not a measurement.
{"formula": "TbMnO3", "space_group": "Pnma", "property": "the electronic and static permittivities, Born charges and optical vibrations at Γ", "method": {"name": "the dielectric response, starting from the crystal as relaxed in r²SCAN+D4", "program": "our DFT code", "run_in": "PBEsol+U", "as_run": ["Perturbation theory here doesn't take r²SCAN+D4 with spin, so the crystal was relaxed again in PBEsol+U, with a U of 3.9 eV on Mn. Its cell is then 0.5% larger, and its gap on the k-mesh is 1.35 eV."], "in_general": "Perturbation theory gives the electronic permittivity and Born charges, without dispersion corrections. Where it can't take the ground state's functional, the crystal is relaxed in another. Harmonic vibrations give the ions' part. Against measurements, r²SCAN's electronic permittivity was typically 5% off (HSE06's 2%), at worst 31% high or 66% low, and the top frequency 3%. Across 120 crystals, r²SCAN's static permittivity was typically 4% off below 20, and 21% above. Our DFT code gives the electrons' response and force constants. A repeat uses VASP. Our own scripts take slopes where VASP gives only forces or Berry phases, impose symmetry and sum rules, find the modes, and apply Gonze and Lee's formulas.", "caveats": ["In our tests on other crystals, without a U, PBEsol's electronic permittivity was typically 10% above measurement, and more at narrow gaps.", "Our PAW files hold the 4f electrons of Tb in the core, as those of a trivalent ion, so its 4f moments and levels are left out unless a method treats that shell by name."]}, "notes": ["Our DFT code calculated the response to a field and the vibrations at Γ by perturbation theory in PBEsol+U, for the relaxed crystal, in its magnetic order."], "structure": {"cell": {"a": 5.81, "b": 7.379, "c": 5.264}, "sites": [["Tb", "4c", 0.0829, 0.25, 0.4815], ["Mn", "4a", 0, 0, 0], ["O", "4c", 0.4651, 0.25, 0.61], ["O", "8d", 0.1758, 0.5527, 0.703]], "relaxed_in": "r²SCAN+D4", "starting_structure": "a measured one from the Crystallography Open Database"}, "values": {"electronic_permittivity": 6.25, "static_permittivity": 18.1, "refractive_index": 2.501, "birefringence": 0.208, "lowest_optical_vibration_at_Γ_in_cm⁻¹": 85, "highest_vibration_at_Γ_without_the_longitudinal_shift_in_cm⁻¹": 628, "highest_vibration_at_Γ_with_the_longitudinal_shift_in_cm⁻¹": 698}, "notes_on_the_results": {"notes": ["Perturbation theory here doesn't take r²SCAN+D4 with spin, so the crystal was relaxed again in PBEsol+U, with a U of 3.9 eV on Mn. Its cell is then 0.5% larger, and its gap on the k-mesh is 1.35 eV. In our tests on other crystals, without a U, PBEsol's electronic permittivity was typically 10% above measurement, and more at narrow gaps.", "Electronic permittivity ε∞, with the ions held: 6.34 along a, 5.69 along b and 6.73 along c, with a mean of 6.25. Well below the gap and above the vibrations, the mean gives a refractive index of 2.501, and the birefringence is 0.208.", "Born charges in e, as means over directions: Tb +3.86 (principal values +3.61, +3.70 and +4.27), Mn +3.25 (principal values +2.64, +3.42 and +3.70), O1 −2.34 (principal values −3.20, −2.08 and −1.74), O2 −2.39 (principal values −3.00, −2.19 and −1.97).", "Static permittivity, with the ions free and the cell held: 16.1 along a, 17.1 along b and 21.3 along c, with a mean of 18.1. Of the 11.9 that the ions add to the mean, 1.90 comes from the vibration at 179 cm⁻¹ (kinetic energy 36% Tb, 33% Mn and 31% O), 1.68 from that at 256 cm⁻¹ (48% Mn and 47% O) and 1.56 from that at 164 cm⁻¹ (39% Mn, 35% Tb and 26% O). The polar vibrations' mean frequency, weighted by what each adds and taken over inverse squares, is 237 cm⁻¹.", "Optical vibrations at Γ, without the longitudinal shift, run from 85 to 628 cm⁻¹, and number 57. The lowest one's kinetic energy is 84% Tb and 12% Mn, and the highest one's 98% O. With the field that a long polar wave brings, the highest frequency in any direction is 698 cm⁻¹, and that vibration's kinetic energy is 78% O and 20% Mn."]}, "run_times": {"this_calculation": ["Our DFT code, PBEsol+U single point, 4 runs (20 atoms, spin-polarised): from 11 s (24 k-points, light settings) to 25 s (54 k-points) on 4 vCPUs (AMD EPYC), summing to 72 s.", "Our DFT code, PBEsol+U single point (20 atoms, 160 k-points, spin-polarised): 11 s on 16 vCPUs (AMD EPYC).", "Our DFT code, PBEsol+U search for the lowest filling of the orbitals, 2 runs (20 atoms, 18 k-points, spin-polarised, light settings): 8 to 18 s each on 4 vCPUs (AMD EPYC).", "Our DFT code, PBEsol+U relaxation (20 atoms, 54 k-points, spin-polarised, 8 steps): 37 s on 16 vCPUs (AMD EPYC).", "Our DFT code, PBEsol+U single point with band energies, 3 runs (20 atoms, 160 k-points, spin-polarised): from 13 s (bands at 23 k-points) to 18 s (bands at 97 k-points) on 16 vCPUs (AMD EPYC), summing to 45 s.", "Our DFT code, PBEsol+U DFPT Γ-point phonons, permittivity and Born charges with their ground state (20 atoms, 72 k-points, 288-point k-mesh for the field's response in a reduced basis, spin-polarised): 13 min on 16 vCPUs (AMD EPYC).", "Together these used 4.0 vCPU-hours."]}}